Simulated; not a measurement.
{"molecule": "Ti(MeCp)F3", "what": "The cross section and rate for the ionisation of trifluoro(methylcyclopentadienyl)titanium by electrons, with its polarisability, in the gas", "formula": "C6H7F3Ti", "ligands": {"MeCp": "methylcyclopentadienyl"}, "about": "Each species is calculated as one molecule in vacuum, in its lowest form found. Molecules are chosen to fill series, and some have never been made.", "series": ["The ions of TiF3X, in the gas", "The ions of Ti(MeCp)X3, in the gas"], "method": {"structure": "The lowest form found of the neutral, a singlet, from starts that the learned potential OrbMol-v2 proposed. It was relaxed in ωB97X-D3(BJ), in PySCF.", "cross_section": "The binary-encounter-Bethe (BEB) model of Kim and Rudd (Phys. Rev. A 50, 3954), a formula with no fitted constant, on the binding and kinetic energies of Hartree–Fock orbitals from PySCF 2.15.1. Those are in def2-TZVP. The level with the largest share (99%) of the orbital that ωB97X-D3(BJ)'s ion lacks is moved to ωB97M-V's vertical ionisation energy, as is any that lies above that, and the others keep Hartree–Fock's energies, which are often too deep. The rates depend strongly on those levels, so they're rougher than the peak. It's the total over all the ions that a collision gives, but leaves out excitation followed by autoionisation. Orbitals of like energies are listed together. Atoms beyond Ne have that basis uncontracted, and SBKJC core potentials, after Huo and Kim (Chem. Phys. Lett. 319, 576). Ionisation from those cores is left out.", "on_G₀W₀'s_levels": "The same sum, on ωB97X-D3(BJ)'s orbitals in that basis, with their binding energies from PySCF's G₀W₀ (density-fitted, by analytic continuation), and with no level moved. Each estimates a band of the photoelectron spectrum, without spin–orbit coupling, though beyond about 20 eV a real band often breaks up into satellites. Levels that DFT puts deeper than 40 eV only keep DFT's energies, and are marked so. A level's make-up is Löwdin's, in the free atoms' orbitals.", "dipole_and_polarisability": "ωB97M-V without its VV10 term, in PySCF, with all electrons in x2c-TZVPPall and diffuse functions. The polarisability is the electronic part alone, from the dipole in small static fields."}, "checks_against_measurements": ["On 1 measured peak cross section of a transition metal's compound, BEB on Hartree–Fock's levels is off by 0.30 Å² (2.0%), but that is too few to judge. BEB on G₀W₀'s levels is off by 9.7%.", "The rates, and the cross sections away from the peak, aren't checked.", "On 23 measured first photoelectron bands of transition metals' compounds (mostly closed shells), G₀W₀ is off by a mean of 0.25 eV (2.6%) and at most 0.7 eV, which passes the limit of 5% that was set beforehand. Their deeper levels aren't checked.", "On 16 measured polarisabilities (of hydrides, halides, three metallocenes and OsO4), ωB97M-V is off by a mean of 0.31 Å³ (3.6%), which passes the limit of 6% that was set beforehand, as do its trends. It had no case like this one, so this counts as unchecked."], "vertical_ionisation_energy_eV": {"ωB97M-V": 9.57, "PBE0-D3(BJ)": 9.5, "r²SCAN-D4": 9.34, "B2GP-PLYP-D3(BJ)": 9.62}, "Hartree–Fock_orbitals_[binding_eV,kinetic_eV,electrons]": [[10.0, 37.9, 2, "moved to the ionisation energy"], [10.3, 37.2, 2], [14.4, 34.6, 2], [14.9, 32.5, 2], [15.0, 39.0, 2], [15.9, 36.1, 4], [16.2, 71.1, 2], [16.4, 47.0, 4], [16.7, 79.8, 2], [16.8, 71.7, 2], [17.5, 77.4, 6], [17.8, 72.4, 2], [17.9, 83.1, 4], [19.5, 32.3, 2], [20.8, 33.5, 2], [21.3, 35.7, 2], [25.5, 39.0, 2], [27.3, 41.4, 2], [28.7, 38.9, 2], [33.3, 38.7, 2], [41.4, 107.4, 6], [54.2, 66.3, 6], [84.4, 37.7, 2], [306.7, 435.9, 12], [714.5, 1013.4, 6]], "BEB_cross_section_Å²": {"10 eV": 0.0551, "12 eV": 0.524, "15 eV": 1.26, "20 eV": 3.96, "30 eV": 9.46, "50 eV": 14.9, "70 eV": 16.7, "100 eV": 17.1, "200 eV": 14.6, "500 eV": 9.11, "1000 eV": 5.67}, "its_peak": {"eV": 92, "Å²": 17.1}, "BEB_rate_coefficient_for_Maxwellian_electrons_m³_per_s": {"kT = 2 eV": {"value": 2.6e-16, "with_the_methods'_highest_and_lowest_ionisation_energies": [2.5e-16, 2.8e-16]}, "kT = 3 eV": {"value": 2.1e-15, "with_the_methods'_highest_and_lowest_ionisation_energies": [2.1e-15, 2.2e-15]}, "kT = 5 eV": {"value": 1.5e-14, "with_the_methods'_highest_and_lowest_ionisation_energies": [1.5e-14, 1.6e-14]}, "kT = 10 eV": {"value": 9.3e-14, "with_the_methods'_highest_and_lowest_ionisation_energies": [9.3e-14, 9.4e-14]}}, "on_G₀W₀'s_levels": {"G₀W₀_levels_[binding_eV,kinetic_eV,electrons,make-up]": [[9.7, 42.6, 2, "76% C 2p"], [9.9, 42.5, 2, "79% C 2p"], [13.3, 36.1, 2, "70% C 2p, 27% H 1s"], [13.7, 41.6, 2, "83% C 2p"], [13.7, 55.5, 2, "44% F 2p, 38% C 2p"], [13.8, 85.6, 2, "96% F 2p"], [14.1, 63.8, 2, "58% F 2p, 34% C 2p"], [14.1, 81.8, 2, "93% F 2p"], [14.3, 45.9, 2, "61% C 2p"], [14.5, 40.2, 2, "64% C 2p, 24% H 1s"], [14.7, 73.1, 4, "76% F 2p"], [15.0, 70.4, 4, "70% F 2p"], [15.2, 37.8, 2, "53% C 2p, 26% H 1s"], [15.2, 85.9, 4, "80% F 2p"], [15.6, 38.1, 2, "62% C 2p, 21% F 2p"], [17.6, 33.6, 2, "60% C 2p, 21% H 1s"], [18.6, 33.0, 2, "52% C 2p, 24% H 1s"], [19.0, 36.3, 2, "52% C 2p, 23% C 2s"], [22.2, 40.0, 2, "45% C 2s, 29% C 2p"], [23.4, 42.2, 2, "54% C 2s, 30% C 2p"], [24.7, 39.6, 2, "57% C 2s, 25% C 2p"], [28.0, 39.7, 2, "64% C 2s, 24% C 2p"], [35.0, 109.1, 6, "90% F 2s"], [46.4, 65.1, 6, "95% Ti 3p", "DFT's"], [71.5, 37.0, 2, "97% Ti 3s", "DFT's"], [280.5, 435.4, 12, "99% C 1s", "DFT's"], [673.1, 1012.9, 6, "100% F 1s", "DFT's"]], "BEB_cross_section_Å²": {"10 eV": 0.0518, "12 eV": 0.532, "15 eV": 1.61, "20 eV": 5.62, "30 eV": 12.0, "50 eV": 18.0, "70 eV": 19.9, "100 eV": 20.2, "200 eV": 17.0, "500 eV": 10.5, "1000 eV": 6.51}, "its_peak": {"eV": 88, "Å²": 20.3}, "BEB_rate_coefficient_for_Maxwellian_electrons_m³_per_s": {"kT = 2 eV": 3.1e-16, "kT = 3 eV": 2.8e-15, "kT = 5 eV": 2e-14, "kT = 10 eV": 1.2e-13}, "agreement": "Its first level, at 9.67 eV, is 1% above ωB97M-V's vertical ionisation energy. Its peak is 18% above that on Hartree–Fock's levels, and its rate at kT = 3 eV is 29% above theirs."}, "in_ωB97M-V": {"dipole_moment_D": 4.01, "mean_polarisability_Å³": 14.3}, "atoms_in_ωB97X-D3(BJ)_Å": "Ti 0.000 0.000 0.000; C 0.721 -1.505 1.632; C -0.688 -1.657 1.538; C -1.689 -1.354 2.612; C -0.971 -2.113 0.224; C 0.256 -2.273 -0.475; C 1.302 -1.899 0.396; H 1.260 -1.108 2.493; H -1.851 -2.244 3.240; H -2.654 -1.058 2.178; H -1.340 -0.535 3.255; H -1.967 -2.268 -0.192; H 0.361 -2.560 -1.521; H 2.361 -1.841 0.144; F -0.626 0.163 -1.653; F 1.541 0.881 -0.013; F -1.075 1.019 0.983", "run_times": ["ωB97X-D3(BJ) relaxations of a neutral species, with its vibrations, and its single points in four functionals and with spin–orbit coupling, and its ions at that structure, its Hartree–Fock orbitals and its dipole in small fields, in PySCF (17 atoms): 1,771 s on 8 vCPUs (AMD EPYC).", "ωB97X-D3(BJ) single points of a neutral and its cation, with the neutral's Hartree–Fock orbitals and G0W0 levels, in PySCF (17 atoms): 197 s on 8 vCPUs (AMD EPYC)."]}